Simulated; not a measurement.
{"formula": "MgZn3O4", "space_group": "Cm", "property": "shifts of the vibrations at Γ with pressure", "method": {"name": "harmonic modes at Γ, from force constants by perturbation theory in r²SCAN, in cells with 2% less and more volume, with the shape and atoms relaxed", "program": "The DFT code, with our own scripts for the modes and their slopes", "known_error": "In our tests on 14 insulators without moments, half of 62 measured slopes, all under 10 cm⁻¹ per GPa, were met within 0.4, and nine in ten within 1.1."}, "notes": ["A Grüneisen parameter is −d ln ν/d ln V, and a slope is that times the frequency over the bulk modulus, both at zero pressure and 0 K.", "In our tests, two codes' Grüneisen parameters differed by up to 0.15 for lines above 170 cm⁻¹, and mostly by up to 0.4 for those from 90 to 150, and none under 90 was compared. For a line near 90 cm⁻¹ that pressure softens fast, they were −5.9 and −4.4.", "Polar modes are taken at their transverse frequencies.", "The cell's angles change too, so the axes' changes needn't add up to the volume's.", "The remaining notes are on the crystal's structure and ground state.", "The gap of an oxide of Zn, Cd, In or tetravalent Sn in r²SCAN is often half the real one."], "structure": {"cell": {"a": 11.784, "b": 3.25, "c": 5.609, "beta": 118.43}, "sites": [["Mg", "2a", 0, 0, 0], ["Zn", "2a", 0.2474, 0, 0.9094], ["Zn", "2a", 0.4985, 0, 0.495], ["Zn", "2a", 0.7481, 0, 0.4147], ["O", "2a", 0.0565, 0, 0.7219], ["O", "2a", 0.3064, 0, 0.3042], ["O", "2a", 0.5571, 0, 0.2204], ["O", "2a", 0.8096, 0, 0.8084]], "relaxed_in": "r²SCAN", "starting_structure": "a calculated one from the Materials Project"}, "values": {"highest_mode_slope_cm-1_per_GPa": 5.2, "highest_mode_gruneisen_parameter": 1.34, "least_gruneisen_parameter_of_modes_from_50_cm-1": -1.1, "modes": [{"frequency_cm-1": 102, "symmetry": "A″", "allowed_in": "Raman and infrared", "gruneisen_parameter": -1.1, "slope_cm-1_per_GPa": -0.8, "kinetic_energy_and_motion": "Zn 83%"}, {"frequency_cm-1": 106, "symmetry": "A′", "allowed_in": "Raman and infrared", "gruneisen_parameter": -1.1, "slope_cm-1_per_GPa": -0.8, "kinetic_energy_and_motion": "Zn 78%, O 16%"}, {"frequency_cm-1": 118, "symmetry": "A″", "allowed_in": "Raman and infrared", "gruneisen_parameter": -0.9, "slope_cm-1_per_GPa": -0.8, "kinetic_energy_and_motion": "Zn 89%"}, {"frequency_cm-1": 121, "symmetry": "A′", "allowed_in": "Raman and infrared", "gruneisen_parameter": -1.0, "slope_cm-1_per_GPa": -0.8, "kinetic_energy_and_motion": "Zn 76%"}, {"frequency_cm-1": 125, "symmetry": "A′", "allowed_in": "Raman and infrared", "gruneisen_parameter": -1.0, "slope_cm-1_per_GPa": -0.9, "kinetic_energy_and_motion": "Zn 70%, O 16%"}, {"frequency_cm-1": 170, "symmetry": "A″", "allowed_in": "Raman and infrared", "gruneisen_parameter": -0.77, "slope_cm-1_per_GPa": -0.9, "kinetic_energy_and_motion": "Mg 51%, O 31%, Zn 18%"}, {"frequency_cm-1": 261, "symmetry": "A′", "allowed_in": "Raman and infrared", "gruneisen_parameter": 0.97, "slope_cm-1_per_GPa": 1.8, "kinetic_energy_and_motion": "Zn 99%"}, {"frequency_cm-1": 323, "symmetry": "A′", "allowed_in": "Raman and infrared", "gruneisen_parameter": 1.01, "slope_cm-1_per_GPa": 2.3, "kinetic_energy_and_motion": "Zn 48%, Mg 30%, O 23%"}, {"frequency_cm-1": 337, "symmetry": "A′", "allowed_in": "Raman and infrared", "gruneisen_parameter": 1.08, "slope_cm-1_per_GPa": 2.5, "kinetic_energy_and_motion": "Zn 46%, Mg 32%, O 23%"}, {"frequency_cm-1": 388, "symmetry": "A′", "allowed_in": "Raman and infrared", "gruneisen_parameter": 1.77, "slope_cm-1_per_GPa": 4.8, "kinetic_energy_and_motion": "O 77%; stretches Zn–O"}, {"frequency_cm-1": 405, "symmetry": "A″", "allowed_in": "Raman and infrared", "gruneisen_parameter": 2.02, "slope_cm-1_per_GPa": 5.7, "kinetic_energy_and_motion": "O 82%, Zn 17%; stretches Zn–O"}, {"frequency_cm-1": 409, "symmetry": "A′", "allowed_in": "Raman and infrared", "gruneisen_parameter": 1.97, "slope_cm-1_per_GPa": 5.6, "kinetic_energy_and_motion": "O 81%, Zn 16%; stretches Zn–O"}, {"frequency_cm-1": 434, "symmetry": "A″", "allowed_in": "Raman and infrared", "gruneisen_parameter": 1.94, "slope_cm-1_per_GPa": 5.9, "kinetic_energy_and_motion": "O 87%; stretches Zn–O"}, {"frequency_cm-1": 442, "symmetry": "A′", "allowed_in": "Raman and infrared", "gruneisen_parameter": 1.72, "slope_cm-1_per_GPa": 5.3, "kinetic_energy_and_motion": "O 87%; stretches Zn–O"}, {"frequency_cm-1": 452, "symmetry": "A″", "allowed_in": "Raman and infrared", "gruneisen_parameter": 1.92, "slope_cm-1_per_GPa": 6.0, "kinetic_energy_and_motion": "O 89%; stretches Zn–O"}, {"frequency_cm-1": 501, "symmetry": "A′", "allowed_in": "Raman and infrared", "gruneisen_parameter": 1.73, "slope_cm-1_per_GPa": 6.0, "kinetic_energy_and_motion": "O 66%, Mg 33%; stretches Mg–O"}, {"frequency_cm-1": 510, "symmetry": "A′", "allowed_in": "Raman and infrared", "gruneisen_parameter": 1.62, "slope_cm-1_per_GPa": 5.8, "kinetic_energy_and_motion": "O 62%, Mg 38%; stretches Mg–O"}, {"frequency_cm-1": 542, "symmetry": "A′", "allowed_in": "Raman and infrared", "gruneisen_parameter": 1.29, "slope_cm-1_per_GPa": 4.9, "kinetic_energy_and_motion": "O 96%"}, {"frequency_cm-1": 549, "symmetry": "A′", "allowed_in": "Raman and infrared", "gruneisen_parameter": 1.29, "slope_cm-1_per_GPa": 5.0, "kinetic_energy_and_motion": "O 97%; stretches Zn–O"}, {"frequency_cm-1": 552, "symmetry": "A″", "allowed_in": "Raman and infrared", "gruneisen_parameter": 1.85, "slope_cm-1_per_GPa": 7.1, "kinetic_energy_and_motion": "O 63%, Mg 37%; stretches Mg–O"}, {"frequency_cm-1": 552, "symmetry": "A′", "allowed_in": "Raman and infrared", "gruneisen_parameter": 1.34, "slope_cm-1_per_GPa": 5.2, "kinetic_energy_and_motion": "O 96%; stretches Zn–O"}], "bulk_modulus_GPa": 143, "percent_change_of_axes_for_1_percent_of_volume": {"a": 0.36, "b": 0.31, "c": 0.32}}, "ground_state": {"method": "r²SCAN", "program": "dft", "energy_above_hull_meV_per_atom": 25, "magnetic_order": "none"}, "notes_on_the_results": {"notes": ["A separate calculation of its harmonic spectrum, by frozen waves, found no imaginary mode at its own wavevectors."]}, "run_times": {"this_property": ["r²SCAN relaxation in a fixed cell, 7 runs (8 atoms, 384 k-points): from 5 s (1 step) to 17 s (4 steps) on 16 vCPUs, summing to 75 s.", "r²SCAN DFPT Γ-point phonons with their ground state, 3 runs (8 atoms, 160 k-points): 17 to 23 s each on 16 vCPUs (AMD EPYC), summing to 61 s.", "Together these used 36 vCPU-minutes."]}}